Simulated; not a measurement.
{"formula": "CaB4S7", "space_group": "Pmn2_1", "property": "point defect", "of": {"defect": "Fe on Ca's site"}, "method": {"name": "r²SCAN supercell at one k-point, searched from several starting structures in PBEsol, corrected for its size, and set against HSE06's band edges", "program": "VASP 6.6.1, with our DFT code for the band edges and the permittivity, and pydefect 0.10.1 for the correction", "known_error": "Twenty-nine levels of Ti to Cu, nearly all in tetrahedral semiconductors, were 0.2 eV from measured ones on average, but both in gaps of over 3.5 eV were 0.8 too high; formation energies were 0.5 eV off for Schottky and Frenkel pairs, nearly all in halides, and a like calculation of neutral oxygen vacancies was 0.8 eV off."}, "notes": ["Charges from +4 to −2 were calculated, in a supercell of 96 atoms whose images lie 10.9 Å apart. There, at one mean-value k-point, away from Γ, VASP relaxed 38 defect structures with PBEsol, and then, with r²SCAN, the best at each charge that the defect held. A relaxation stops, often at its first step in the second functional, once it is predicted to gain under 4 meV more in the first or 8 meV in the second, and that gain is counted. One that runs out of steps may have up to 50 meV left. The size correction (after Kumagai and Oba) uses a static permittivity of 11.1 to 17.9 by axis.", "An electron that might trap itself beside it wasn't sought. Only the nearest neighbours are listed, so longer bonds may be left out. HSE06 often makes so wide a gap too narrow, by a few tenths of an eV or, in the widest, by over 2 eV, so levels may lie further from one edge or both than is given, and one just inside the true gap may be missed. The edges' error also passes into the formation energies of charged states, and of those with a shallow or localised carrier.", "The remaining notes are on the crystal's structure and ground state.", "The gap in r²SCAN is typically 20 to 30% too narrow, by our tests."], "caution": "Some of these results are doubtful; see the notes after them.", "values": {"host_band_gap_eV": 3.77, "stable_charges": [1, 0, -1], "transition_levels": [{"charges": "+1/0", "above_valence_band_eV": 0.5, "below_conduction_band_eV": 3.27}, {"charges": "0/-1", "above_valence_band_eV": 2.47, "below_conduction_band_eV": 1.3}], "formation_energy_with_fermi_level_at_valence_band_top_eV": {"+1": 0.61, "0": 1.12, "-1": 3.59, "-2": 7.38}, "formation_energy_with_fermi_level_in_mid_gap_eV": 1.12, "growth_for_these_energies": {"favours_the_defect": "most", "chemical_potentials_from_elements_at_0_K_eV": {"Fe": -0.54, "Ca": -4.34}, "in_equilibrium_with": ["the phases into which the crystal would decompose, in its place", "solid B₂S₃ from our own calculations", "solid CaS from the Materials Project", "solid BS from our own calculations", "solid Fe₄S₅ from Alexandria"]}, "unpaired_electrons": {"+1": null, "0": 4, "-1": 3}, "capture_of_a_carrier": {"charge_before": -1, "captures": "hole", "zero_phonon_line_eV": 2.47, "relaxation_energy_eV": 0.37, "mean_phonon_energy_meV": 42, "huang_rhys_factor": 8.9, "classical_barrier_to_nonradiative_capture_eV": 2.96, "emission_peak_if_radiative_eV": 2.1, "emission_width_at_300_K_eV": 0.36}}, "structure": {"cell": {"a": 13.165, "b": 5.469, "c": 5.27}, "sites": [["Ca", "2a", 0, 0.1569, 0], ["B", "4b", 0.1228, 0.6694, 0.3721], ["B", "4b", 0.2475, 0.1744, 0.389], ["S", "2a", 0, 0.8238, 0.4878], ["S", "4b", 0.1232, 0.3328, 0.4668], ["S", "4b", 0.1255, 0.7124, 1.0106], ["S", "4b", 0.2402, 0.8385, 0.5111]], "relaxed_in": "r²SCAN", "starting_structure": "a calculated one from the Alexandria database"}, "ground_state": {"method": "r²SCAN", "program": "our DFT code", "energy_above_hull_meV_per_atom": 43, "magnetic_order": "none"}, "notes_on_the_results": {"notes": ["Aligned by the mean electrostatic potential, HSE06's valence-band top lies 0.44 eV below r²SCAN's, and its conduction-band bottom 0.23 eV above r²SCAN's, whose gap is 3.11 eV with the supercell's settings. Unless it is said below, a deep level stays put while those edges move, so its depth changes by that edge's shift.", "At a charge of 0, with four unpaired electrons and 93% of the atoms' spin on one Fe, it has 7 S at 2.33 to 3.59 Å, where Ca had 12 S at 2.94 to 3.46 Å (of which 5 S are now 3.93 to 4.35 Å away), and lies 1.1 Å off the site. At a charge of −1, with three unpaired electrons and 96% of the atoms' spin on one Fe, it has 5 S at 2.27 to 2.91 Å, where Ca had 12 S at 2.94 to 3.46 Å (of which 7 S are now 3.65 to 4.56 Å away), and lies 1.3 Å off the site. At a charge of +1, with five unpaired electrons and 83% of the atoms' spin on one Fe, it has 7 S at 2.30 to 3.61 Å, where Ca had 12 S at 2.94 to 3.46 Å (of which 5 S are now 3.95 to 4.41 Å away), and lies 1.1 Å off the site.", "These energies put the crystal 43 meV per atom above its competing phases of other formulas, so it is taken as level with them, which narrows the chemical potentials' range or fixes them.", "At a charge of −1 the defect can capture a hole from the valence-band top, which frees 2.47 eV. The atoms then move, by 2.7 amu^½ Å in mass-weighted distance, and give 0.37 eV to phonons, so the emission peaks at 2.10 eV. Of that relaxation, 0.15 eV is the correction for the cell's size, mostly for the ions' polarisation beyond it. The motion and its forces are only those within the cell. By the forces that set off that motion, the phonons' mean energy is 42 meV, and so the Huang–Rhys factor is 8.9. That makes the band 0.29 eV wide at half its height in the cold, and 0.36 eV at 300 K. The two states' parabolas cross 3.0 eV up, which is the classical barrier to capture without light. Any error in HSE06's gap passes into these energies. Stiff modes rule the phonons' mean energy, so the Huang–Rhys factor is a lower bound. This isn't the light of a transition within Fe's own d or f shells, which wasn't calculated. The hole is taken from its band's edge, though by this method it first traps itself in this crystal, by 0.28 eV, which would lower the zero-phonon line by as much. In our tests in GaN, this method's emission peaks were 0.15 to 0.9 eV too low.", "At a charge of +4 and +2 at least one starting structure didn't settle, or rearranged the whole cell, and is left out. Where Fe has a partly filled d or f shell, its levels are less sure, since r²SCAN misplaces such a shell. The spin isn't settled, since with three unpaired electrons the charge of +1 lies only about 0.11 eV higher than with five.", "With the Fermi level less than 0.18 eV below the conduction-band bottom its energy is below zero, so it would form until it had pushed the Fermi level back."]}, "run_times": {"this_property": ["Our DFT code, r²SCAN single point (24 atoms, 36 k-points): 22 s on 4 vCPUs (Intel Xeon).", "Our DFT code, HSE06 single point with band energies (24 atoms, 18 k-points, bands at 6 k-points): 99 s on 16 vCPUs (AMD EPYC).", "Our DFT code, r²SCAN single point with band energies (24 atoms, 64 k-points, bands at 4 k-points): 52 s on 4 vCPUs (Intel Xeon).", "Our DFT code, r²SCAN DFPT Γ-point phonons, permittivity and Born charges with their ground state (24 atoms, 36 k-points, further k-points of its own for the field's response): 71 s on 16 vCPUs (AMD EPYC).", "Our DFT code, r²SCAN DFPT Γ-point phonons with their ground state (24 atoms, 100 k-points): 90 s on 16 vCPUs (AMD EPYC).", "pydefect, finite-size charge corrections, 38 runs: 2 to 4 s each on 4 vCPUs, summing to 95 s.", "Its runs, timed or not, include those on the perfect crystal, and any on an element, but not those behind its hull of competing phases."]}}